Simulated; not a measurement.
{"formula": "ICl3", "space_group": "P2_1/c", "property": "point defect", "of": {"defect": "Br on Cl's site", "site": ["Cl", "4e", 0.2936, 0.0775, 0.3212]}, "method": {"name": "r²SCAN+rVV10 supercell at one k-point, searched from several starting structures in PBEsol, corrected for its size, and set against HSE06's band edges", "program": "VASP 6.6.1, with our DFT code for the band edges and the permittivity, and pydefect 0.10.1 for the correction"}, "notes": ["Charges from +2 to −2 were calculated, in a supercell of 48 atoms whose images lie 10.5 Å apart. There, at one mean-value k-point, away from Γ, VASP relaxed 16 defect structures with PBEsol, and then, with r²SCAN+rVV10, the best at each charge that the defect held. A relaxation stops, often at its first step in the second functional, once it is predicted to gain under 4 meV more in the first or 8 meV in the second, and that gain is counted. One that runs out of steps may have up to 50 meV left. The size correction (after Kumagai and Oba) uses a static permittivity of 4.5 to 11.6 by axis. Of three sites it is on the one that is lowest at a charge of 0, by 0.01 and 0.01 eV in PBEsol. Its other charges were started only there, and on another site its levels may differ.", "An electron that might trap itself beside it wasn't sought. Only the nearest neighbours are listed, so longer bonds may be left out.", "The remaining notes are on the crystal's structure and ground state.", "The gap of a halide in r²SCAN+rVV10 is typically 25 to 35% too narrow, by our tests."], "caution": "Some of these results are doubtful; see the notes after them.", "structure": {"cell": {"a": 5.685, "b": 12.338, "c": 7.247, "beta": 108.73}, "sites": [["I", "4e", 0.0509, 0.1597, 0.0186], ["Cl", "4e", 0.2517, 0.7474, 0.3042], ["Cl", "4e", 0.2936, 0.0775, 0.3212], ["Cl", "4e", 0.2935, 0.0869, 0.8313]], "relaxed_in": "r²SCAN+rVV10", "starting_structure": "a guess, made by putting other elements into another crystal's structure, and relaxing or resizing it with learned potentials"}, "values": {"stable_charges": null, "transition_levels": null, "formation_energy_with_fermi_level_at_valence_band_top_eV": null, "formation_energy_with_fermi_level_in_mid_gap_eV": null}, "ground_state": {"method": "r²SCAN+rVV10", "program": "our DFT code", "energy_above_hull_meV_per_atom": 0, "magnetic_order": "none"}, "notes_on_the_results": {"notes": ["The band edges are HSE06's, by our DFT code, 2.9 eV apart. Aligned by the mean electrostatic potential, HSE06's valence-band top lies 0.50 eV below r²SCAN+rVV10's, and its conduction-band bottom 0.27 eV above r²SCAN+rVV10's, whose gap is 2.12 eV with the supercell's settings. These values leave out spin–orbit coupling, which narrows the ground state's gap by 0.02 eV. Unless it is said below, a deep level stays put while those edges move, so its depth changes by that edge's shift.", "The defect's levels aren't settled, since at a charge of −2 the whole cell rearranged. Started from the same rearrangement, the perfect supercell gains nothing that matters in PBEsol, so the rearrangement is the defect's own, and reaches too far for this cell.", "The study goes on without counting those runs of the defect, so none of the numbers below is settled. That leaves no calculated state at a charge of −2, though one there may be stable. It may lie far lower, so any formation energy below may be far too high, and any charge beyond those that were calculated is a guess. As the Fermi level rises through the gap, the defect's charge goes from +1 to 0, then −1. (+1/0) lies 0.33 eV above the valence-band top and 2.56 eV below the conduction-band bottom: its hole traps itself on and around one I (one with 1 Br and 3 Cl neighbours). That comes from the closed shell's own orbital, counted from the band edge, which avoids the self-interaction that spreads such a carrier. This level moves with that edge, so HSE06's shift is no part of its depth. This study doesn't try the perfect crystal, which may trap a hole as deeply by itself. (0/−1) lies 2.28 eV above the valence-band top and 0.61 eV below the conduction-band bottom.", "At a charge of 0, it has 1 I at 2.56 Å, where Cl had 1 I at 2.41 Å. At a charge of −1, with one unpaired electron and 60% of the atoms' spin on two I, it has 1 Cl at 2.52 Å and 1 I at 2.74 Å, where Cl had 1 I at 2.41 Å, and lies 0.5 Å off the site. At a charge of +1 the defect has the trapped hole. 34% of its orbital is on one I, with 27% on one Br and 29% in all on three Cl nearby. The I's 3 bonds to Cl, of 2.40 to 2.71 Å, shorten by between 0.01 and 0.14 Å, and its bond to Br, of 2.56 Å, shortens by 0.02 Å. The I moves 0.25 Å relative to those neighbours.", "Formation energy, not settled: 1.36 eV with the Fermi level in mid-gap (1.03 eV at the valence-band top and 0.76 eV at the conduction-band bottom), with chemical potentials, counted from the elements at 0 K, of −1.08 eV for Br and −0.12 eV for Cl, in equilibrium with Br₂ gas at 1000 K and 1 bar and I₂ gas at 1000 K and 1 bar. By these energies the crystal can't form from Cl₂ and I₂ at 1000 K and 1 bar (−1.20 eV for Cl and −1.06 eV for I), so the growth that needs the least of those gases is taken, whether or not it is the best.", "At a charge of −1 the defect can capture a hole from the valence-band top, which frees 2.28 eV. Its luminescence isn't settled, since its levels aren't, so these numbers are only for information. The atoms then move, by 6.7 amu^½ Å in mass-weighted distance, and give 0.96 eV to phonons, so the emission peaks at 1.32 eV. Of that relaxation, 0.08 eV is the correction for the cell's size, mostly for the ions' polarisation beyond it. The motion and its forces are only those within the cell. By the forces that set off that motion, the phonons' mean energy is 15 meV, and so the Huang–Rhys factor is 64. That makes the band 0.28 eV wide at half its height in the cold, and 0.53 eV at 300 K. The two states' parabolas cross 0.45 eV up, which is the classical barrier to capture without light. Any error in HSE06's gap passes into these energies.", "At a charge of −2 at least one starting structure didn't settle, or rearranged the whole cell, and is left out.", "These further numbers aren't settled. A state at a charge of −2 isn't counted, since the whole cell rearranged. If it is counted, then by r²SCAN+rVV10's own states, at 0, −1 and −2, without the trapped one, (0/−2) lies 0.75 eV below the conduction-band bottom."], "on_the_method": {"known_error": "This sort of defect wasn't checked systematically, but donors' levels deeper than 0.1 eV were 0.4 eV from measured ones on average, and anion vacancies' 0.6 eV; formation energies were 0.5 eV off for Schottky and Frenkel pairs, nearly all in halides, and a like calculation of neutral oxygen vacancies was 0.8 eV off."}}, "run_times": {"this_property": ["Our DFT code, r²SCAN single point (16 atoms, 24 k-points): 18 s on 4 vCPUs (Intel Xeon).", "Our DFT code, r²SCAN single point (16 atoms, 90 k-points): 13 s on 16 vCPUs (Intel Xeon).", "Our DFT code, r²SCAN single point with band energies, 4 runs (16 atoms, 24 k-points): from 7 s (bands at 42 k-points) to 12 s (bands at 72 k-points) on 16 vCPUs (Intel Xeon), summing to 37 s.", "Our DFT code, r²SCAN single point with band energies, 3 runs (16 atoms): from 28 s to 29 s (both of those: 24 k-points, bands at 15 k-points) on 4 vCPUs (Intel Xeon), summing to 85 s.", "Our DFT code, HSE06 single point with band energies (16 atoms, 24 k-points, bands at 4 k-points): 95 s on 32 vCPUs (Intel Xeon).", "Our DFT code, r²SCAN DFPT Γ-point phonons, permittivity and Born charges with their ground state (16 atoms, 40 k-points, further k-points of its own for the field's response): 80 s on 16 vCPUs (Intel Xeon).", "pydefect, finite-size charge corrections, 17 runs: 2 to 4 s each on 4 vCPUs (AMD EPYC), summing to 40 s.", "Its runs, timed or not, include those on the perfect crystal, and any on an element, but not those behind its hull of competing phases."]}}